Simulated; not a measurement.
{"formula": "Y2Br2Cl", "space_group": "C2/m", "property": "refractive index and optical absorption", "method": {"name": "r²SCAN+rVV10 by independent particles, moved to HSE06's gap, without excitons, local fields, phonons or spin–orbit coupling", "program": "dft", "known_error": "In our tests on 54 crystals with direct gaps over 1.2 eV, it missed the refractive index measured below the gap by 3% on average, while Abbe numbers were about a quarter too high, and absorption near the edge was often only half the measured."}, "notes": ["The onsets share the error of HSE06's gap. In our tests on 150 semiconductors to which it gave 1 to 4 eV, HSE06 missed the measured gap by 0.3 eV on average, and was up to about 1 eV too narrow in ionic ones.", "Coordinates of k are in the reciprocal axes of the conventional cell."], "caution": "The crystal's structure or ground state is in some doubt; see the notes after the results.", "structure": {"cell": {"a": 15.472, "b": 3.896, "c": 10.313, "beta": 117.35}, "sites": [["Y", "4i", 0.0887, 0, 0.4524], ["Y", "4i", 0.3655, 0, 0.2137], ["Br", "4i", 0.1557, 0, 0.0154], ["Br", "4i", 0.4461, 0, 0.772], ["Cl", "4i", 0.2767, 0, 0.3889]], "relaxed_in": "r²SCAN+rVV10", "starting_structure": "a calculated one from the Open Quantum Materials Database"}, "values": {"refractive_index_at_long_wavelengths": 2.76, "electronic_permittivity": 7.61, "refractive_index_at_589_nm": 3.05, "refractive_index_at_589_nm_by_polarisation": {"at 7° from a": 2.02, "nearly perpendicular to the ab plane": 3.03, "along b": 3.85}, "birefringence_at_long_wavelengths": 0.234, "birefringence_at_589_nm": 1.832, "abbe_number": null, "onset_of_direct_absorption_at_1_per_μm_eV": 1.31, "onset_above_band_gap_eV": 0.1, "onset_of_direct_absorption_at_10_per_μm_eV": 1.39, "direct_absorption_at_589_nm_per_μm": 25, "efficiency_of_an_ideal_solar_cell_0.5_μm_thick_by_direct_absorption_percent": 29.9}, "ground_state": {"method": "r²SCAN+rVV10", "program": "dft", "energy_above_hull_meV_per_atom": 0, "magnetic_order": "none"}, "notes_on_the_results": {"notes": ["Every transition is moved up by 0.32 eV, which makes the least direct gap 1.29 eV, as in HSE06. The band gap in HSE06 is 1.21 eV, and without phonons nothing is absorbed between the two.", "The transition across r²SCAN+rVV10's least direct gap, at a point near k = (0, 0.36, 0), is weak: its Kane energy 2|p|²/m is 0.02 eV, as a mean over polarisations. No transition at that point up to 3.0 eV higher has a mean Kane energy of 1 eV. But absorption is strong just above that gap, so the transition across the least direct gap doesn't describe the edge.", "The polarisations' onsets lie close together: their spread, from where one reaches 1 per μm to where all do, is 0.04 eV.", "Up to 8 eV, the mean ε₂, smoothed by 0.1 eV, has peaks of 7.8 at 1.6 eV, 6.7 at 2.2 eV, 4.0 at 3.1 eV and 3.4 at 5.0 eV.", "Light of 589 nm lies above the direct gap, so the index there is the real part of a complex one, which we haven't tested and which can change fast with the wavelength. The mean index doesn't rise from 656 nm to 486, where it is 2.43 and 2.02, so it has no Abbe number.", "Sunlight (AM1.5G) offers 39.6 mA/cm² above the band gap of 1.21 eV, of which a film 500 nm thick on a mirror, with no reflection at its front, absorbs 35.7 by direct transitions. With only the radiative loss of a perfect absorber with that gap, a film's efficiency would be 29.9%.", "The remaining notes are on the crystal's structure and ground state.", "The crystal's strongest bonds, judged by their lengths, formed layers before its relaxation, and now form a three-dimensional network.", "At its size, the gap in r²SCAN+rVV10 is typically 20 to 40% too narrow, by our tests, and can be under half the real one."]}, "run_times": {"this_property": ["HSE06 single point with band energies (10 atoms, 81 k-points, bands at 11 k-points): 24 s on 16 vCPUs (AMD EPYC).", "r²SCAN+rVV10 single point with independent-particle optics (10 atoms, 120 k-points, 60-point k-mesh for the optics, 113 bands, k·p interpolation between the k-points): 52 s on 4 vCPUs (AMD EPYC).", "r²SCAN+rVV10 single point with independent-particle optics (10 atoms, 120 k-points, 1 k-point for the optics, 36 empty bands): 30 s on 4 vCPUs (AMD EPYC).", "Together these used 12 vCPU-minutes."]}}